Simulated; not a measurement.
{"formula": "SrCaZn2F8", "space_group": "I-4", "property": "piezoelectric response", "method": {"name": "r²SCAN, from the Berry phases and stresses of strained cells, the Born charges and the vibrations at Γ, at 0 K", "program": "dft", "known_error": "In our tests of r²SCAN on three crystals like wurtzite, d₃₃ was 2 to 20% from the measured one, and a soft crystal's coefficients, or those whose electrons' and atoms' parts largely cancel, can be much further off."}, "notes": ["The coefficients are the independent ones of one domain, in Voigt's notation, with x along a and y in the plane of a and b. e is for a held strain, and d for a free crystal. Both change sign in the inverted crystal.", "The remaining notes are on the crystal's structure and ground state.", "The gap of a halide in r²SCAN is typically 25 to 35% too narrow, by our tests."], "caution": "Some of these results are doubtful; see the notes after them.", "structure": {"cell": {"a": 5.352, "c": 11.311}, "sites": [["Sr", "2a", 0, 0, 0], ["Ca", "2c", 0, 0.5, 0.25], ["Zn", "2b", 0, 0, 0.5], ["Zn", "2d", 0, 0.5, 0.75], ["F", "8g", 0.1619, 0.258, 0.4096], ["F", "8g", 0.1804, 0.756, 0.8332]], "relaxed_in": "r²SCAN", "starting_structure": "a calculated one from the Alexandria database"}, "values": {"largest_longitudinal_e_C_per_m2": 0.17, "largest_longitudinal_d_pC_per_N": 3.6, "largest_shear_d_pC_per_N": 8.1, "size_of_hydrostatic_d_pC_per_N": 0.0, "largest_longitudinal_g_mV_m_per_N": 34.8, "largest_thickness_coupling_k2_percent": 0.3, "largest_shear_thickness_coupling_k2_percent": null, "largest_clamped_film_e31f_C_per_m2": 0.23, "largest_harvesting_figure_GPa": 0.52, "e_C_per_m2": {"e14": -0.08, "e15": -0.17, "e31": -0.05, "e36": -0.07}, "d_pC_per_N": {"d14": -3.4, "d15": -7.4, "d31": 0.4, "d36": -5.4}, "elastic_constants_GPa": {"C11": 115, "C12": 62.2, "C13": 48.1, "C33": 106, "C44": 22.7, "C66": 15.6, "C16": 13.6}}, "ground_state": {"method": "r²SCAN", "program": "dft", "energy_above_hull_meV_per_atom": 20, "magnetic_order": "none"}, "notes_on_the_results": {"notes": ["The longitudinal e is largest in size along (x, y, z) = (−0.22, 0.79, 0.58), at +0.17 C/m². Of that, 0.00 comes from the electrons with the atoms held, and +0.17 from the atoms' shifts, to which the vibration at 75 cm⁻¹ (83% F and 12% Zn, by kinetic energy) gives +0.24.", "A plate's most nearly longitudinal thickness vibration has a coupling k² of up to 0.3%, with the plate's normal along (x, y, z) = (−0.20, 0.74, 0.64). Along it, the static permittivity with the cell held is 11.3, and the stiffness against stretching is 106 GPa. A shear thickness vibration's k² is too unsure to count as a result, since a small error in the forces would change it by more than a quarter.", "In a film that its substrate holds in the plane, the transverse coefficient e₃₁,f, which is the charge on its faces for a stretch in the plane, is up to 0.23 C/m² in size, with the film's normal along (x, y, z) = (−0.24, 0.82, 0.52). With that normal, e₃₁,f is −0.23 C/m² for a stretch along (x, y, z) = (−0.12, −0.55, 0.82), against −0.12 for one across that. Of the −0.23, 0.00 comes from the electrons with the atoms held, and −0.23 from the atoms' shifts, to which the vibration at 75 cm⁻¹ (83% F and 12% Zn, by kinetic energy) gives −0.38. The harvesting figure e₃₁,f²/ε is up to 0.52 GPa, with the normal along (x, y, z) = (−0.23, 0.81, 0.55), where the film's relative permittivity is 11.7.", "In size, the largest longitudinal d is 3.6 pC/N, along (x, y, z) = (−0.29, 0.76, 0.58). The largest voltage coefficient g of a plate with electrodes on its faces, which is d over the free crystal's permittivity, both along its normal, is 34.8 mV m/N, along (x, y, z) = (−0.28, 0.73, 0.62). The largest shear coefficient of any cut is 8.1 pC/N in size, with the field along (x, y, z) = (0.54, 0.84, 0.00), and the shear in the plane normal to the field. The crystal isn't polar, so an equal pressure on all sides gives no polarisation.", "Those oversensitive figures came out as follows: the shear k² 1.3%."]}, "run_times": {"this_property": ["r²SCAN DFPT Γ-point phonons, permittivity and Born charges with their ground state (12 atoms, 75 k-points, further k-points of its own for the field's response): 33 s on 16 vCPUs (Intel Xeon).", "r²SCAN single point with Berry-phase polarisation, 5 runs (12 atoms, 5×5×5 k-mesh): 15 to 40 s each on 4 vCPUs (Intel Xeon), summing to 2.2 min.", "Together these used 17 vCPU-minutes."]}}